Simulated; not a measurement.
{"formula": "Rb3AuH6", "space_group": "I4/mmm", "property": "electric field gradients and quadrupole couplings", "method": {"name": "r²SCAN", "program": "dft", "known_error": "These runs use's own PAW data, which differ from the ground state's."}, "notes": ["The gradients are for atoms at rest. Vzz is the tensor's principal value of largest size. A coupling is the size of eQVzz/h, for the isotope's tabulated quadrupole moment Q (Stone, IAEA, INDC(NDS)-0833, 2021). A site's number counts its element's sites in the structure's order.", "Spin–orbit coupling is left out, which can move the gradients at and beside Au. In our tests it moved some heavy elements' by next to nothing, and Bi's in Bi₂Se₃ by over half.", "Our tests had no ²H.", "The remaining notes are on the crystal's structure and ground state.", "The gap in r²SCAN is typically 20 to 30% too narrow, by our tests."], "structure": {"cell": {"a": 5.72, "c": 12.406}, "sites": [["Rb", "2a", 0, 0, 0], ["Rb", "4d", 0, 0.5, 0.25], ["Au", "2b", 0, 0, 0.5], ["H", "4e", 0, 0, 0.2227], ["H", "8j", 0.2148, 0.5, 0]], "relaxed_in": "r²SCAN", "starting_structure": "a calculated one, made by putting other elements into a structure from the Materials Project or the Crystallography Open Database and relaxing it with the learned potential PET-OMat"}, "values": {"sites": {"Rb1": {"Vzz_1e21_V_per_m2": -6.78, "asymmetry": 0.0, "isotope": "87Rb", "quadrupole_coupling_size_MHz": 21.9, "highest_NQR_line_MHz": 10.9}, "Rb2": {"Vzz_1e21_V_per_m2": 7.47, "asymmetry": 0.0, "isotope": "87Rb", "quadrupole_coupling_size_MHz": 24.1, "highest_NQR_line_MHz": 12.1}, "Au": {"Vzz_1e21_V_per_m2": 82.2, "asymmetry": 0.0, "Vzz_axis": "along c", "isotope": "197Au", "quadrupole_coupling_size_MHz": 1087, "highest_NQR_line_MHz": 543}, "H1": {"Vzz_1e21_V_per_m2": -0.04, "asymmetry": 0.0, "isotope": "2H", "quadrupole_coupling_size_MHz": 0.0028, "highest_NQR_line_MHz": 0.0021}, "H2": {"Vzz_1e21_V_per_m2": 1.22, "asymmetry": 0.01, "isotope": "2H", "quadrupole_coupling_size_MHz": 0.084, "highest_NQR_line_MHz": 0.064}}}, "ground_state": {"method": "r²SCAN", "program": "dft", "energy_above_hull_meV_per_atom": 32, "magnetic_order": "none"}, "notes_on_the_results": {"notes": ["By Löwdin's projections in the DFT code, Au's d orbitals hold 9.44 electrons, and dxy + dx²−y² − (dxz + dyz)/2 − dz² is −0.41, with z along the axis of Vzz. These counts move charge from anions to cations, so they compare only between sites with like neighbours, and to about 0.03 electron. A positive imbalance makes Vzz more positive, but uneven p orbitals, which aren't counted, often outweigh it.", "The gradient at Au is less sure than the known error says. Those of linear gold(I) were 11 to 38% too small, and those of square-planar gold(III) up to 1.9 mm/s off, most of all where the measured one is near zero."]}, "run_times": {"this_property": ["r²SCAN single point with electric field gradients (10 atoms, 200 k-points): 9 s on 4 vCPUs (Intel Xeon).", "r²SCAN single point (10 atoms, 200 k-points): 8 s on 4 vCPUs (AMD EPYC).", "Together these used 68 vCPU-seconds."]}}